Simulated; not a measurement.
{"formula": "C9H15NO3", "space_group": "P2_1", "property": "Bader charges", "method": {"name": "r²SCAN+rVV10, with Bader's analysis of the density", "program": "our DFT code", "known_error": "In our tests on over 100 crystals, our DFT code's and VASP's mean charges of an element differed by 0.01 e in the median, and by about 0.3 e at most, in perchlorates, where our DFT code's match a calculation with all the electrons."}, "notes": ["Sites are numbered by element in the order of the structure's list, and are given only where an element's atoms differ by 0.05 e or more.", "A Bader charge is not an oxidation state: in a salt it's usually smaller, and in an alloy it also counts how the atoms share the space.", "Our own script averages the atoms' charges, and gives any maximum of the density on a bond between two like atoms of a non-metal or metalloid to those atoms.", "The remaining notes are on the crystal's structure and ground state.", "In a crystal of molecules, the gap in r²SCAN+rVV10 was typically 35 to 45% narrower than by G₀W₀ in our tests."], "caution": "The crystal's structure or ground state is in some doubt; see the notes after the results.", "structure": {"cell": {"a": 5.356, "b": 7.733, "c": 11.112, "beta": 90.45}, "sites": [["C", "2a", 0.072, 0, 0.0696], ["C", "2a", 0.1147, 0.5265, 0.8315], ["C", "2a", 0.1918, 0.7143, 0.8157], ["C", "2a", 0.1899, 0.2592, 0.5736], ["C", "2a", 0.2258, 0.4239, 0.6479], ["C", "2a", 0.3183, 0.2769, 0.4521], ["C", "2a", 0.3908, 0.5804, 0.1917], ["C", "2a", 0.4291, 0.3766, 0.7398], ["C", "2a", 0.4452, 0.1826, 0.7271], ["H", "2a", 0.0283, 0.796, 0.801], ["H", "2a", -0.0082, 0.2299, 0.5588], ["H", "2a", 0.1203, 0.8635, 0.0639], ["H", "2a", 0.0066, 0.5419, 1.0163], ["H", "2a", 0.2413, 0.0743, 0.0877], ["H", "2a", 0.1973, 0.622, 0.2047], ["H", "2a", 0.2253, 0.3813, 0.402], ["H", "2a", 0.2903, 0.7591, 0.8961], ["H", "2a", 0.2698, 0.5367, 0.5927], ["H", "2a", 0.3136, 0.7287, 0.7382], ["H", "2a", 0.2939, 0.1565, 0.4011], ["H", "2a", 0.379, 0.9203, 0.573], ["H", "2a", 0.3902, 0.9375, 0.2753], ["H", "2a", 0.4059, 0.4422, 0.2088], ["H", "2a", 0.4377, 0.6063, 0.0978], ["O", "2a", 0.015, 0.4579, 0.7224], ["O", "2a", 0.3313, 0.4226, 0.8553], ["O", "2a", 0.4247, 0.8125, 0.5298], ["N", "2a", 0.3119, 0.1192, 0.6421]], "relaxed_in": "r²SCAN+rVV10", "starting_structure": "a measured one from the Crystallography Open Database"}, "values": {"mean_charges_e": {"C": 0.38, "H": 0.08, "O": -1.13, "N": -1.24}, "charges_of_unlike_sites_e": {"C1": -0.01, "C2": 0.98, "C3": -0.03, "C4": 0.33, "C5": 0.46, "C6": 0.53, "C7": -0.03, "C8": 0.46, "C9": 0.74, "H1": 0.02, "H2": 0.07, "H3": 0.03, "H4": 0.02, "H5": 0.04, "H6": 0.05, "H7": 0.01, "H8": 0.02, "H9": 0.07, "H10": 0.04, "H11": 0.03, "H12": 0.62, "H13": 0.1, "H14": 0.04, "H15": 0.05, "O1": -1.11, "O2": -1.09, "O3": -1.2}, "mean_basin_volumes_Å3": {"C": 7.8, "H": 6.4, "O": 14.8, "N": 15.8}}, "ground_state": {"method": "r²SCAN+rVV10", "program": "our DFT code", "energy_above_hull_meV_per_atom": 179, "magnetic_order": "none"}, "notes_on_the_results": {"notes": ["The remaining notes are on the crystal's structure and ground state.", "The crystal's relaxation moved far from the starting structure.", "Its volume ends 8% smaller than in the measured structure from which it began. The calculation leaves out thermal and zero-point expansion."]}, "run_times": {"this_property": ["Our DFT code, r²SCAN+rVV10 single point with Bader charges (56 atoms, 105 k-points): 42 s on 16 vCPUs (Intel Xeon)."]}}